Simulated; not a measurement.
{"formula": "Cs2MnSnCl6", "space_group": "Fm-3m", "property": "effective masses", "method": {"name": "r²SCAN+U+rVV10 without spin–orbit coupling or phonons, as the bare bands' conductivity masses, averaged over each edge's carriers at 300 K", "program": "The DFT code and BoltzTraP2 26.3.1", "known_error": "We have no test on magnets, whose masses depend strongly on the functional and the U."}, "notes": ["The distance to the next band is the least at one k-point, among the states within 0.1 eV of the edge.", "The masses are averaged over magnetic domains.", "Spin–orbit coupling on its heavy atoms can change the masses markedly.", "The moments are held in their order, which a real crystal may have lost at 300 K. Another order, even of nearly the same energy, can halve or double a heavy mass.", "These masses can depend strongly on the U, and with the same U two codes differed by a quarter in one of our tests. Real carriers in such a crystal may hop as small polarons, which are left out.", "The remaining notes are on the crystal's structure and ground state.", "In our tests on five chlorides and bromides, the gap in r²SCAN with a U was up to 1.5 eV too narrow.", "r²SCAN+U+rVV10 can choose the wrong magnetic order, or give one to a crystal that really has none."], "structure": {"cell": {"a": 10.604}, "sites": [["Cs", "8c", 0.25, 0.25, 0.25], ["Mn", "4a", 0, 0, 0], ["Sn", "4b", 0.5, 0.5, 0.5], ["Cl", "24e", 0.2379, 0, 0]], "relaxed_in": "r²SCAN+U+rVV10 (U = 1.7 eV on Mn)", "starting_structure": "a calculated one from the Open Quantum Materials Database"}, "values": {"electron_mass_mₑ": 0.56, "electron_density_of_states_mass_mₑ": 1.3, "effective_density_of_conduction_states_at_300_K_per_cm3": 3.7e+19, "distance_to_the_next_conduction_band_of_its_spin_eV": 0.35, "hole_mass_mₑ": 1.2, "hole_density_of_states_mass_mₑ": 2.3, "effective_density_of_valence_states_at_300_K_per_cm3": 8.7e+19, "distance_to_the_next_valence_band_of_its_spin_eV": 0.38}, "ground_state": {"method": "r²SCAN+U+rVV10", "program": "dft", "energy_above_hull_meV_per_atom": 15, "magnetic_order": "antiferromagnetic"}, "notes_on_the_results": {"notes": ["The magnetic cell is twice as large as the crystal's primitive cell. That folds the bands, so the next band can be the same one, brought from another wavevector."]}, "run_times": {"this_property": ["r²SCAN+U+rVV10 single point with band energies, 6 runs (20 atoms, 64 k-points, spin-polarised): from 22 s (bands at 16 k-points) to 3.8 min (bands at 320 k-points) on 16 vCPUs (Intel Xeon), summing to 11 min.", "BoltzTraP2, band interpolation and Boltzmann transport (20 atoms, 12 bands, 382 irreducible k-points): 11 s on 4 vCPUs (AMD EPYC).", "Together these used 2.8 vCPU-hours."]}}